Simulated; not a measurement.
{"formula": "MnP2O7", "space_group": "P2_1", "property": "phonon spectrum", "method": {"name": "harmonic phonons by finite displacements in r²SCAN+U", "program": "The DFT code for the forces and phonopy 4.13 for the dynamical matrices, with our own scripts for the force constants, their interpolation and the sums", "known_error": "In our tests of r²SCAN on magnetic insulators, mostly with a U, the highest optical frequency at Γ, without any longitudinal shift, was typically 1% from the measured one and at worst 35% (17 crystals), and the entropy, which lacks the spins' part, up to 22% too low (4). Those tests had phonopy's usual interpolation, and not this one, which hasn't been tested against measurement. It's least sure for the softest sound waves, which it can make too stiff or too soft, and so for the displacements, above all in layers, chains or molecules."}, "notes": ["The force constants are from frozen waves at 8 distinct wavevectors, on a superlattice that is at least 9 Å across.", "The LO–TO splitting is from Born charges and ε∞ found by perturbation theory with PBEsol+U, on the crystal as relaxed in PBEsol+U, with a U of 3.9 eV on Mn, so the longitudinal modes and the highest frequency are less sure than the rest.", "The optical frequencies at Γ are without the shift of the longitudinal modes.", "On a superlattice under 10 Å across the displacements may be off by 5% or more, since it has few of the long waves on which they rest.", "The sums over the modes are given whether or not the crystal survives to each temperature, and leave out anharmonicity, thermal expansion and the spins' part.", "An instability between the calculated wavevectors could be missed, as could a weak one to a uniform strain.", "The Debye temperature is that of a Debye spectrum with the same mean frequency, and can lie far from the usual one, which rests on the sound waves.", "Wavevectors q are in the reciprocal axes of the conventional cell.", "The remaining notes are on the crystal's structure and ground state.", "A real form can lie above another if it is made at high pressure or temperature. DFT can also misrank two forms, as r²SCAN puts rutile above anatase, and hcp Co above bcc.", "In our tests on oxides, the gap in r²SCAN with a U missed measured ones by 0.5 eV on average, and was about as often too wide as too narrow.", "r²SCAN+U can choose the wrong magnetic order, or give one to a crystal that really has none."], "caution": "The crystal's structure or ground state is in some doubt; see the notes after the results.", "values": {"has_imaginary_modes": false, "highest_frequency_cm-1": 1238, "optical_frequencies_at_gamma_cm-1": [81, 105, 120, 158, 182, 203, 204, 218, 227, 248, 257, 266, 274, 276, 297, 319, 320, 332, 352, 361, 375, 395, 397, 406, 408, 433, 435, 453, 472, 496, 504, 512, 518, 532, 551, 570, 572, 598, 610, 621, 640, 765, 792, 930, 949, 1003, 1005, 1025, 1025, 1048, 1050, 1067, 1092, 1101, 1108, 1125, 1234], "highest_longitudinal_frequency_at_gamma_cm-1": 1238, "frequencies_at_zone_boundary_cm-1": {"q = (0, 1/2, 0)": [67, 67, 100, 100, 111, 111, 154, 154, 183, 183, 223, 223, 254, 254, 269, 269, 290, 290, 315, 315, 342, 342, 371, 371, 397, 397, 417, 417, 433, 433, 473, 473, 496, 496, 526, 526, 543, 543, 576, 576, 610, 610, 630, 630, 784, 784, 942, 942, 1006, 1006, 1029, 1029, 1059, 1059, 1098, 1098, 1108, 1108, 1225, 1225], "q = (0, 0, 1/2)": [72, 78, 104, 115, 130, 137, 162, 169, 178, 208, 210, 227, 237, 250, 250, 261, 288, 293, 309, 314, 334, 335, 359, 361, 388, 405, 413, 416, 437, 456, 461, 490, 495, 501, 510, 536, 540, 546, 580, 585, 600, 607, 614, 663, 773, 774, 936, 957, 1003, 1009, 1032, 1050, 1053, 1057, 1081, 1086, 1115, 1126, 1206, 1227], "q = (0, 1/2, 1/2)": [77, 77, 95, 95, 112, 112, 176, 176, 193, 193, 215, 215, 250, 250, 268, 268, 285, 285, 317, 317, 338, 338, 361, 361, 396, 396, 418, 418, 425, 425, 472, 472, 500, 500, 525, 525, 545, 545, 570, 570, 598, 598, 646, 646, 773, 773, 952, 952, 1007, 1007, 1026, 1026, 1057, 1057, 1089, 1089, 1113, 1113, 1215, 1215], "q = (1/2, 1/2, 1/2)": [81, 81, 126, 126, 164, 164, 200, 200, 204, 204, 228, 228, 244, 244, 267, 267, 290, 290, 299, 299, 336, 336, 366, 366, 384, 384, 398, 398, 427, 427, 460, 460, 496, 496, 514, 514, 560, 560, 578, 578, 612, 612, 640, 640, 777, 777, 937, 937, 1011, 1011, 1033, 1033, 1048, 1048, 1087, 1087, 1110, 1110, 1223, 1223], "q = (1/2, 0, 0)": [83, 102, 116, 145, 163, 170, 174, 188, 196, 202, 228, 254, 254, 259, 264, 276, 282, 295, 300, 314, 322, 328, 347, 361, 368, 375, 402, 412, 416, 426, 461, 474, 485, 493, 529, 539, 553, 572, 580, 580, 598, 620, 631, 637, 768, 777, 932, 939, 1009, 1013, 1037, 1041, 1050, 1060, 1071, 1079, 1116, 1124, 1218, 1222], "q = (1/2, 1/2, 0)": [101, 101, 128, 128, 147, 147, 191, 191, 204, 204, 224, 224, 259, 259, 277, 277, 293, 293, 307, 307, 332, 332, 357, 357, 370, 370, 407, 407, 423, 423, 456, 456, 495, 495, 532, 532, 553, 553, 582, 582, 607, 607, 636, 636, 774, 774, 937, 937, 1014, 1014, 1030, 1030, 1051, 1051, 1083, 1083, 1117, 1117, 1220, 1220], "q = (1/2, 0, 1/2)": [102, 116, 133, 135, 149, 157, 177, 183, 190, 201, 214, 219, 244, 248, 271, 276, 281, 292, 325, 328, 342, 345, 349, 351, 380, 382, 390, 416, 419, 451, 460, 465, 480, 498, 500, 520, 557, 558, 569, 585, 600, 611, 630, 649, 776, 777, 931, 946, 1008, 1013, 1023, 1030, 1060, 1062, 1074, 1095, 1096, 1119, 1221, 1226]}, "dispersion_cm-1": {"(ζ, 0, 0)": {"ζ = 0": [0, 0, 0, 81, 105, 120, 158, 182, 203, 204, 219, 227, 248, 257, 266, 274, 276, 297, 319, 324, 332, 361, 366, 378, 395, 398, 406, 430, 435, 442, 453, 475, 496, 512, 518, 518, 532, 555, 570, 572, 599, 611, 621, 646, 765, 793, 930, 955, 1005, 1022, 1025, 1046, 1048, 1067, 1076, 1092, 1107, 1125, 1195, 1237], "ζ = 1/4*": [61, 83, 108, 122, 133, 149, 167, 170, 192, 201, 221, 229, 246, 259, 267, 273, 288, 300, 312, 324, 329, 350, 357, 361, 385, 391, 403, 411, 430, 436, 458, 466, 485, 502, 521, 531, 542, 560, 578, 589, 600, 614, 625, 641, 765, 786, 935, 944, 1008, 1018, 1028, 1041, 1056, 1064, 1077, 1079, 1116, 1124, 1208, 1226], "ζ = 1/2": [83, 102, 116, 145, 163, 170, 174, 188, 196, 202, 228, 254, 254, 259, 264, 276, 282, 295, 300, 314, 322, 328, 347, 361, 368, 375, 402, 412, 416, 426, 461, 474, 485, 493, 529, 539, 553, 572, 580, 580, 598, 620, 631, 637, 768, 777, 932, 939, 1009, 1013, 1037, 1041, 1050, 1060, 1071, 1079, 1116, 1124, 1218, 1222]}, "(0, ζ, 0)": {"ζ = 0": [0, 0, 0, 81, 105, 120, 159, 182, 203, 204, 218, 227, 248, 257, 266, 274, 282, 297, 320, 320, 334, 352, 362, 375, 395, 397, 408, 410, 433, 443, 467, 472, 496, 504, 517, 531, 538, 551, 570, 577, 600, 610, 622, 640, 774, 792, 936, 949, 1003, 1006, 1025, 1038, 1050, 1064, 1092, 1101, 1106, 1115, 1198, 1234], "ζ = 1/4*": [40, 61, 63, 81, 104, 123, 148, 175, 193, 199, 222, 223, 246, 257, 267, 276, 288, 292, 312, 317, 337, 352, 366, 372, 396, 397, 411, 413, 434, 440, 470, 473, 491, 508, 514, 531, 540, 548, 573, 577, 604, 611, 624, 637, 777, 790, 938, 947, 1004, 1006, 1026, 1035, 1053, 1063, 1094, 1103, 1103, 1112, 1208, 1232], "ζ = 1/2": [67, 67, 100, 100, 111, 111, 154, 154, 183, 183, 223, 223, 254, 254, 269, 269, 290, 290, 315, 315, 342, 342, 371, 371, 397, 397, 417, 417, 433, 433, 473, 473, 496, 496, 526, 526, 543, 543, 576, 576, 610, 610, 630, 630, 784, 784, 942, 942, 1006, 1006, 1029, 1029, 1059, 1059, 1098, 1098, 1108, 1108, 1225, 1225]}, "(0, 0, ζ)": {"ζ = 0": [0, 0, 0, 81, 105, 120, 158, 182, 203, 204, 218, 227, 248, 257, 266, 274, 276, 297, 319, 328, 332, 356, 361, 381, 395, 397, 406, 409, 433, 435, 453, 472, 498, 512, 518, 523, 532, 556, 572, 580, 599, 611, 621, 653, 765, 792, 930, 967, 1003, 1005, 1025, 1048, 1049, 1067, 1075, 1093, 1107, 1125, 1186, 1234], "ζ = 1/4*": [46, 61, 78, 101, 107, 126, 152, 179, 197, 210, 212, 228, 238, 251, 261, 273, 286, 293, 308, 324, 330, 350, 358, 366, 390, 407, 410, 416, 433, 444, 456, 481, 495, 507, 515, 530, 535, 551, 579, 580, 600, 610, 616, 658, 767, 785, 934, 962, 1003, 1008, 1028, 1049, 1051, 1061, 1078, 1088, 1112, 1125, 1195, 1231], "ζ = 1/2": [72, 78, 104, 115, 130, 137, 162, 169, 178, 208, 210, 227, 237, 250, 250, 261, 288, 293, 309, 314, 334, 335, 359, 361, 388, 405, 413, 416, 437, 456, 461, 490, 495, 501, 510, 536, 540, 546, 580, 585, 600, 607, 614, 663, 773, 774, 936, 957, 1003, 1009, 1032, 1050, 1053, 1057, 1081, 1086, 1115, 1126, 1206, 1227]}}, "density_of_states": {"bin_width_cm-1": 100, "percent_of_modes": [3, 12, 15, 13, 13, 11, 6, 3, 0, 3, 13, 3, 3]}, "mean_frequency_cm-1": 536, "mean_frequency_by_element_cm-1": {"Mn": 348, "P": 632, "O": 535}, "debye_temperature_of_the_mean_frequency_K": 1028, "widest_gap_cm-1": 137, "branch_groups": [{"branches": 44, "range_cm-1": [0, 663], "kinetic_energy_percent": {"O": 70, "P": 16, "Mn": 13}}, {"branches": 2, "range_cm-1": [763, 793], "kinetic_energy_percent": {"O": 51, "P": 47}}, {"branches": 2, "range_cm-1": [930, 972], "kinetic_energy_percent": {"O": 79, "P": 21}}, {"branches": 10, "range_cm-1": [1003, 1128], "kinetic_energy_percent": {"O": 72, "P": 27}}, {"branches": 2, "range_cm-1": [1177, 1238], "kinetic_energy_percent": {"O": 63, "P": 37}}], "zero_point_energy_meV_per_atom": 99.6, "vibrational_free_energy_meV_per_atom": {"50 K": 100, "100 K": 99, "200 K": 93, "298 K": 82, "600 K": 18, "1000 K": -117}, "vibrational_entropy_J_per_K_mol_atoms": {"50 K": 0.6, "100 K": 2.7, "200 K": 8.2, "298 K": 13.5, "600 K": 26.4, "1000 K": 37.9}, "isochoric_heat_capacity_J_per_K_mol_atoms": {"50 K": 1.5, "100 K": 5.0, "200 K": 11.2, "298 K": 15.3, "600 K": 21.1, "1000 K": 23.4}, "isochoric_specific_heat_at_298_K_J_per_g_K": 0.668, "mean_on_site_force_constant_N_per_m": {"Mn": 484, "P": 961, "O": 375}, "rms_displacement_along_one_axis_at_298_K_Å": {"Mn": 0.061, "P": 0.065, "O": 0.09}, "rms_displacement_along_one_axis_at_0_K_Å": {"Mn": 0.035, "P": 0.039, "O": 0.057}, "rms_displacement_by_axis_at_298_K_Å": {"Mn": {"a": 0.058, "b": 0.06, "c": 0.061}, "P": {"a": 0.062, "b": 0.066, "c": 0.067}, "O": {"a": 0.09, "b": 0.085, "c": 0.094}}}, "structure": {"cell": {"a": 4.697, "b": 7.716, "c": 6.842, "beta": 106.19}, "sites": [["Mn", "2a", 0.2205, 0, 0.229], ["P", "2a", 0.2253, 0.7344, 0.6035], ["P", "2a", 0.391, 0.3186, 0.0066], ["O", "2a", 0.0521, 0.1889, 0.3341], ["O", "2a", 0.1306, 0.8382, 0.4092], ["O", "2a", 0.1516, 0.4548, 0.9574], ["O", "2a", 0.2794, 0.1342, 0.0156], ["O", "2a", 0.4082, 0.8158, 0.1341], ["O", "2a", 0.4142, 0.5746, 0.5943], ["O", "2a", 0.4173, 0.866, 0.7683]], "relaxed_in": "r²SCAN+U (U = 1.7 eV on Mn)", "starting_structure": "a calculated one from the Materials Project"}, "ground_state": {"method": "r²SCAN+U", "program": "dft", "energy_above_hull_meV_per_atom": 10, "magnetic_order": "antiferromagnetic"}, "notes_on_the_results": {"notes": ["For the interpolation, each force constant, apart from the dipoles' part, which is summed by Ewald's method, is shared among its pair's periodic images, with weights that fall as the seventh power of their distance, and the shares are then adjusted to meet Born and Huang's conditions of rotational invariance and zero stress. That leaves the modes at the superlattice's own wavevectors as they were calculated.", "The zone's boundary is listed only where a wave doubles the cell. The softest mode there has 67% of its kinetic energy on O, 19% on P and 14% on Mn. O moves furthest.", "The forces are those of its calculated antiferromagnetic order at 0 K.", "The dispersion's lines are in the reciprocal axes of the conventional cell, and run from Γ up to the wave that doubles the primitive cell. A point with * is interpolated, which is least sure for the lowest branches, and can make a real mode imaginary, or an imaginary one real. At ζ = 0 the longitudinal modes have their shift for that direction. On a superlattice under 10 Å across, a low mode with * can be off by half or more, as one was in our test of HfVGe.", "The remaining notes are on the crystal's structure and ground state.", "The crystal lies 10 meV per atom above another structure of this formula, one from the Materials Project in space group P-1."]}, "run_times": {"this_property": ["r²SCAN+U single point, 271 runs (spin-polarised): from 13 s (40 atoms, 48 k-points) to 3.0 min (80 atoms, 24 k-points) on 16 vCPUs, summing to 4.1 h.", "PBEsol+U single point, 2 runs (40 atoms, spin-polarised): 16 s (24 k-points) and 29 s (84 k-points) on 16 vCPUs (Intel Xeon).", "PBEsol+U relaxation (40 atoms, 24 k-points, spin-polarised, 7 steps): 49 s on 16 vCPUs (Intel Xeon).", "PBEsol+U single point with band energies, 3 runs (40 atoms, 84 k-points, spin-polarised): from 31 s (bands at 10 k-points) to 84 s (bands at 53 k-points) on 16 vCPUs (Intel Xeon), summing to 3.3 min.", "PBEsol+U DFPT permittivity and Born charges with their ground state (40 atoms, 30 k-points, further k-points of its own for the field's response, spin-polarised): 2.2 min on 16 vCPUs (Intel Xeon).", "phonopy, phonon spectrum and thermal properties from given force constants (20 atoms): 6 s on 4 vCPUs (AMD EPYC).", "phonopy, phonon spectrum and thermal properties from given force constants (20 atoms): 34 s on 1 vCPU (Intel Xeon).", "phonopy, phonon density of states from given force constants (20 atoms): 10 s on 1 vCPU (Intel Xeon).", "phonopy, phonon dispersion from given force constants (20 atoms): 1 s on 1 vCPU (Intel Xeon).", "Together these used 68 vCPU-hours."]}}